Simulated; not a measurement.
{"formula": "Ba6BiB3S12", "space_group": "P2_1/c", "property": "a calculation that gave no result", "of": "relaxed structure and ground state", "method": {"name": "HSE06", "program": "VASP 6.6.1", "in_general": "The crystal is relaxed with density functional theory in VASP, a plane-wave PAW code, using HSE06, a hybrid functional with a quarter of exact exchange at short range, with spin. DFT starts from a learned potential's guess (PET-MAD or PET-OMat) where that lies near the starting structure, and from the starting structure too where the guess goes far. A few collinear magnetic orders are tried wherever a moment survives, and the relaxation keeps the starting symmetry unless such an order lowers it. All this is at 0 K, for perfectly ordered crystals, without zero-point energy, spin–orbit coupling, a Hubbard U or long-range dispersion forces. VASP gives the energies, forces and stresses, and our own optimiser moves the atoms and the cell, with the stress corrected for the finite cutoff."}, "notes": ["Its times may leave out other runs that it had begun."], "structure": {"relaxed_in": null, "starting_structure": "a measured one from the Crystallography Open Database", "before_relaxation": {"space_group": "P2_1/c", "cell": {"a": 12.946, "b": 21.17, "c": 8.421, "beta": 101.69}, "sites": [["Ba", "4e", 0.0121, 0.1581, 0.3697], ["Ba", "4e", 0.1096, 0.6322, 0.659], ["Ba", "4e", 0.2637, 0.0824, 0.0614], ["Ba", "4e", 0.2684, 0.012, 0.5496], ["Ba", "4e", 0.369, 0.6377, 0.4052], ["Ba", "4e", 0.4862, 0.6665, 0.9697], ["Bi", "4e", 0.26, 0.247, 0.738], ["B", "4e", 0.057, 0.0057, 0.7698], ["B", "4e", 0.2371, 0.7207, 0.0279], ["B", "4e", 0.472, 0.5306, 0.7349], ["S", "4e", 0.0785, 0.0187, 0.2383], ["S", "4e", 0.0923, 0.0848, 0.7096], ["S", "4e", 0.1096, 0.2049, 0.0266], ["S", "4e", 0.135, 0.7372, 0.3934], ["S", "4e", 0.1645, 0.5486, 0.3459], ["S", "4e", 0.2303, 0.6353, 0.0316], ["S", "4e", 0.2629, 0.1525, 0.4189], ["S", "4e", 0.3371, 0.5563, 0.7297], ["S", "4e", 0.3468, 0.74, 0.659], ["S", "4e", 0.4086, 0.206, 0.1158], ["S", "4e", 0.4334, 0.0874, 0.8146], ["S", "4e", 0.4934, 0.5497, 0.2036]]}}, "notes_on_the_results": {"notes": ["The cell is over our size limit for HSE06 in VASP, which counts its volume, electrons and k-points."]}, "run_times": {"this_calculation": ["The learned potential PET-MAD, first guess at the structure, which DFT may not use (88 atoms): 37 s on 4 vCPUs (AMD EPYC).", "VASP, r²SCAN single point, 3 runs (88 atoms): from 37 min (4 k-points, spin-polarised, light settings) to 58 min (12 k-points) on 16 vCPUs (Intel Xeon), summing to 2.4 h.", "The learned potential PET-OMat, finite-difference Hessian to precondition DFT's relaxation, 3 runs (88 atoms): 26 to 35 s each on 4 vCPUs, summing to 92 s.", "VASP, r²SCAN relaxation, 3 runs (88 atoms, 3 steps): from 27 min (3 k-points) to 59 min (4 k-points) on 32 vCPUs (AMD EPYC), summing to 2.2 h.", "Together these used 110 vCPU-hours."]}}